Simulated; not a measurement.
{"formula": "Mo5Ge3", "space_group": "I4/mcm", "property": "vacancy", "of": {"defect": "Mo vacancy", "site": ["Mo", "4b", 0, 0.5, 0.25], "charge": 0}, "method": {"name": "r²SCAN supercell, relaxed in a fixed cell", "program": "dft", "known_error": "In 25 pure metals the vacancy's energy was 0.3 eV from the measured one on average and up to 1.1 eV off; no alloy or metallic compound was checked, and of magnetic compounds only two oxides, whose O vacancies were 0.3 and 0.9 eV too high."}, "notes": ["It is in a supercell of 48 atoms that repeats every 9.8 Å.", "In the compound the chemical potential of Mo is at most its element's, and wherever it is lower, the vacancy costs less by as much.", "An element's sites are numbered in the order in which the structure lists them."], "values": {"formation_energy_with_its_atom_put_in_its_element_eV": 0.6, "the_same_with_no_atom_moved_eV": 1.35, "element_as": "bcc Mo (space group Im-3m)", "change_of_net_moment_muB": 0.0}, "structure": {"cell": {"a": 9.847, "c": 4.958}, "sites": [["Mo", "4b", 0, 0.5, 0.25], ["Mo", "16k", 0.0775, 0.23, 0], ["Ge", "4a", 0, 0, 0.25], ["Ge", "8h", 0.1678, 0.6678, 0]], "relaxed_in": "r²SCAN", "starting_structure": "a calculated one from the Materials Project"}, "ground_state": {"method": "r²SCAN", "program": "dft", "energy_above_hull_meV_per_atom": 47, "magnetic_order": "none"}, "notes_on_the_results": {"notes": ["Of the sites that DFT relaxed, the cheapest is Mo1.", "Relaxing moves the nearest atoms: 2 Mo by 0.10 Å inwards on average; 4 Ge by 0.20 Å inwards on average.", "A learned potential (PET-OMat) gave DFT its first guesses, and found no other low minimum by pushing the atoms around this vacancy. Also relaxed: Mo2, 0.33 eV higher (its largest move is Ge's 0.22 Å). That comparison is only on the relaxation's coarser k-points."]}, "run_times": {"this_property": ["The learned potential PET-OMat, relaxations of a supercell with a vacancy (47 atoms, 2 defect positions): 24 s on 16 vCPUs (Intel Xeon).", "r²SCAN relaxation in a fixed cell, 2 runs (47 atoms, 3×3×3 k-mesh, 6 steps): 68 s to 2.5 min each on 4 vCPUs (AMD EPYC).", "r²SCAN relaxation in a fixed cell (48 atoms, 3×3×3 k-mesh, 4 steps): 4 s on one H100 GPU.", "r²SCAN single point, 8 runs: from 23 s (16 atoms, 81 k-points) to 4.1 min (16 atoms, 600 k-points) on 4 vCPUs, summing to 18 min.", "r²SCAN single point (47 atoms, 3×3×3 k-mesh, spin-polarised): 84 s on 16 vCPUs (AMD EPYC).", "Together these used 1.9 vCPU-hours and 4 s of an H100.", "Its runs, timed or not, include those on the perfect crystal, but not any shared ones behind its element's energy."]}}